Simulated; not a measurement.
{"subject": "A step of wet etching: the Al–N bond of Al(OH)₂(H₂O)–NHAl(OH)₂(H₂O), attacked in water by H₂SO₄, with 3 further water molecules", "context": "The cluster is a free molecule that stands for one site of AlN, with no lattice to hold it. A metal starts with at most four neighbours here, fewer than it has in many solids, and so may react far more easily than its film. Its levels include its uptake of water, which is taken to be fast, so they aren't like for like with a nonmetal's. It can take up only the case's own few waters, which it shares with any second metal, so it may still have too few. The etchant is met in hot sulfuric acid. Clusters and etchants are crossed systematically, so this needn't be a workable etch, and one step's rate isn't a film's etch rate.", "cluster_smiles": "[OH][Al]([OH])(<-[OH2])[NH:2][Al:1]([OH])([OH])<-[OH2]", "etchant_smiles": "[OH:3]S(O)(=O)=O", "numbered_atoms": "1 is the centre, 2 leaves it, and 3 or an atom like it attacks. Protons on N, O, S and halogens are free to move, so the names are of the starting forms.", "total_charge": 0, "method": {"search": "A learned potential (OrbMol-v2), with a correction for the solvent that we fitted to DFT, searched at random for the complexes, intermediates and saddles, with protons passing directly or by way of the other molecules. It kept only paths on which the named etchant breaks the named bond, though a water may bind the centre too, and which leave the cluster's other bonds whole. So an attack by another of the molecules, on another bond or on a capping group may be faster. It also left out structures with a further bridge to a metal, which can be much lower. Most of that search ran on a quicker network that we taught to copy the potential, which then refined the lowest. A second search tried more of the waters on each metal, and other ways of sharing them and their protons, at the minima and saddles of the likelier paths, and a third did so again at those that then seemed to decide the barrier. DFT converged those that seemed clearly lower, and ωB97M-V chose among them. B3LYP-D4 binds each of a metal's ligands about 10 kJ/mol more weakly than ωB97M-V. That, and its liking for H₃O⁺, were then allowed for in choosing those forms, the paths and the side wells. All structures are closed shells, so no path by way of radicals, or of the solid's own electrons and holes, was searched.", "structures_and_vibrations": "B3LYP-D4 in PySCF, in a C-PCM continuum of water with SMD's radii (but at least 2 Å for metals), then converged the lowest candidates, followed each saddle downhill to both its ends by relaxations in short steps, and gave the vibrations, by differences of its forces. Its basis is def2-SVP on H to F, and def2-TZVP on heavier atoms without the main groups' f functions, with diffuse functions on N, chalcogens and halogens. Every structure, vibration and energy here is from DFT or beyond. ", "energies": "Final energies are single points by PySCF, in the def2-TZVPD basis with density fitting, in SMD's continuum of water at 25 °C, with SMD18's radii for Br and I and at least 2 Å for each metal. Elements past Kr have def2's scalar-relativistic core potentials, and there is no other relativity, no spin–orbit coupling and no counterpoise correction. The second continuum is C-PCM, with 1.2 times the van der Waals radii (1.32 Å for H, and at least 2.4 Å for metals) and no surface tensions. The values in a vacuum are on the same structures. There most ions with two or more negative charges don't bind their last electrons, which only the basis holds in. CCSD(T) is a composite estimate of its basis limit in a vacuum, with ωB97M-V's solvation energy added: Hartree–Fock in quadruple zeta, MP2's correlation extrapolated from triple and quadruple zeta (both by PySCF), and Psi4's DLPNO-CCSD(T) less its local MP2 in triple zeta, with its normal cut-offs, but for a tight one on pairs and looser ones on triples. The bases are jun-cc-pV(n+d)Z for H, B to F and Al to Cl, cc-pwCVnZ for the d block, and aug-cc-pwCVnZ less its highest diffuse shell for the heavier p block, with core potentials from Cu on. The d block's outer cores and the heavier p block's d shells are correlated, and other cores are frozen. On 14 small reactions of ours, the local approximation was 0.014 eV (0.6% of their mean size) from canonical CCSD(T) on average, and at most 0.04 eV (3%), and bound every complex a little too weakly.", "charges_and_bond_orders": "Charges, Wiberg's bond orders (both in intrinsic atomic orbitals) and frontier levels are ωB97M-V's in SMD. Atoms are numbered by their lines in that point's own structure, and angles are in degrees.", "free_energies": "A free energy adds to each method's energy the zero-point and thermal terms of a rigid rotor and harmonic oscillator, with Grimme's free-rotor entropy for soft modes, at 1 mol/L. Each state is the lowest arrangement that was found for it, with no symmetry number or entropy of conformers, so values are for one bond. Changes of conformer and of hydrogen bonds, the moves of protons away from an intermediate's centre or within the reactants' and products' complexes, and a metal's uptake of water are all taken to be fast.", "barriers_and_rates": "The barrier is the largest rise in free energy along the path, from the separate reactants, their complex, or any intermediate that is reached before that rise's top. B3LYP-D4, with estimated thermal terms, judges which minima off the path are so reached. But where such a minimum seemed deep enough to raise the barrier, and its way in lay within about 30 kJ/mol of that top, ωB97M-V at 25 °C settles it for all methods. Every method's barrier is along the path that is lowest by ωB97M-V, which needn't be its own lowest. Rates are Eyring's, with no tunnelling or recrossing. The continuum is that of pure water at 25 °C at every temperature, which is a rough stand-in for a hot or concentrated bath, and its own entropy is counted in the energy. Bringing molecules together costs a gas's entropy here, so a barrier from the separate reactants probably grows too fast with temperature, by roughly 15 kJ/mol in 100 K, and these rates give no reliable activation energy."}, "known_errors": "These calculations missed their check against measurements, in every method. On 31 measured rates of molecules in water, ωB97M-V's barriers are 13 kJ/mol (17%) off on average, which is over a hundredfold in rate. It orders 49 of 53 clearly different pairs of molecules' rates rightly, but its differences are about as far off as the measured ones are large. Against 19 etch rates of Si, Ge and their compounds, each taken as one site's barrier, it's 27 kJ/mol (30%) off, and orders only 16 of 21 clear pairs rightly, so it doesn't predict selectivities. Its 22 activation energies are 30 kJ/mol (51%) too low on average. No molecule tested an oxidation, fluoride's attack on Si, or any bond of Si or Ge but Si–O, and nothing tested HfO₂, ZrO₂, a low-k film or any III–V compound but AlN. For metals, ωB97M-V's barriers are 15 kJ/mol (29%) too low on average for eight exchanges on dissolved Al and Ga. Against nine etch rates of metals' oxides they are 44 (54%) too low, and order only 8 of 14 clear pairs rightly. In our own tests, three new searches in place of the one, with an earlier and less thorough way of following them up, moved 102 barriers by 4 kJ/mol (6%) on average, 13 of them by over 10, and by at most 26. Converging and vibrating the structures again in a triple-zeta basis on every atom moved 21 smaller cases' barriers by 1.2 kJ/mol (1.4%) on average, and by at most 4. The forces leave out the grid's response. Adding it, on a finer grid, moved 34 structures' free energies by 0.3 kJ/mol on average (0.4% of a typical barrier), and by at most 3.", "separate_reactants": {"about": "The zero of every level is the cluster alone at 1 mol/L, and the etchant together with its waters at 1 mol/L, each in the continuum. That leaves out the coming together of HSO₄⁻ and H₃O⁺ from a dilute bath, whose free energy is +21 kJ/mol by ωB97M-V at 1 mol/L, from three waters round each. The cluster's form has NH₂(Al)(Al) and OH(Al) in place of the named form's NH(Al)(Al) and OH₂(Al), since none was found that is clearly lower by ωB97M-V. Its metal has taken up no more water there, so the other levels include any that it then binds.", "cluster": {"centre": "Al6", "centre's_charge": 1.55, "centre's_neighbours": [{"atoms": "Al6–N5", "group": "NH₂(Al), which leaves", "length_ang": 1.929, "bond_order": 0.43, "charge": -1.07, "hydrogen_bonds_accepted": 0}, {"atoms": "Al6–O7", "group": "OH", "length_ang": 1.746, "bond_order": 0.65, "charge": -0.99, "hydrogen_bonds_accepted": 0, "angle_from_the_leaving_atom": 110}, {"atoms": "Al6–O8", "group": "OH", "length_ang": 1.745, "bond_order": 0.66, "charge": -0.99, "hydrogen_bonds_accepted": 0, "angle_from_the_leaving_atom": 112}, {"atoms": "Al6–O9", "group": "OH", "length_ang": 1.787, "bond_order": 0.53, "charge": -0.9, "hydrogen_bonds_accepted": 1, "angle_from_the_leaving_atom": 99}], "highest_filled_eV": -10.821, "lowest_empty_eV": 0.446}, "etchant_with_its_waters": {"molecules": "HSO₄⁻ + H₃O⁺ + 2 H₂O", "highest_filled_eV": -10.471, "imaginary_modes_counted_as_real_per_cm": ["7i"]}}, "mechanism": "binding first: the metal takes a new group, beside its waters or in place of one, and the bond breaks afterwards", "lowest_path_found": [{"point": "the reactants' complex", "molecules": "Al₂H₁₅NO₈²⁺ + SO₄²⁻ + H₂O", "free_energy_at_25_C_kJ_per_mol": {"ωB97M-V": -79.2, "PBE0-D3(BJ)": -73.3, "r²SCAN-D4": -78.7, "LC-ωPBE-D3(BJ)": -77.8, "ωB97M-V in C-PCM": -92.4}, "energy_without_thermal_terms_by_ωB97M-V_kJ_per_mol": -165.0, "centre": "Al6", "centre's_charge": 1.48, "centre's_neighbours": [{"atoms": "Al6–N5", "group": "NH₂(Al), which leaves", "length_ang": 1.972, "bond_order": 0.44, "charge": -1.05, "hydrogen_bonds_accepted": 0}, {"atoms": "Al6–O4", "group": "OH₂", "length_ang": 1.962, "bond_order": 0.35, "charge": -0.7, "hydrogen_bonds_accepted": 0, "angle_from_the_leaving_atom": 94}, {"atoms": "Al6–O7", "group": "OH₂", "length_ang": 1.926, "bond_order": 0.39, "charge": -0.73, "hydrogen_bonds_accepted": 0, "angle_from_the_leaving_atom": 92}, {"atoms": "Al6–O8", "group": "OH₂", "length_ang": 1.939, "bond_order": 0.37, "charge": -0.72, "hydrogen_bonds_accepted": 0, "angle_from_the_leaving_atom": 176}, {"atoms": "Al6–O9", "group": "OH₂", "length_ang": 1.897, "bond_order": 0.41, "charge": -0.75, "hydrogen_bonds_accepted": 0, "angle_from_the_leaving_atom": 93}, {"atoms": "Al6–O15", "group": "OH₂", "length_ang": 1.931, "bond_order": 0.37, "charge": -0.72, "hydrogen_bonds_accepted": 0, "angle_from_the_leaving_atom": 89}]}, {"point": "saddle 1", "what": "Between the two ends of its descents, Al6–O13 forms.", "unstable_mode_per_cm": "76i", "that_mode_mostly_changes": ["Al6–O13"], "free_energy_at_25_C_kJ_per_mol": {"ωB97M-V": -40.5, "PBE0-D3(BJ)": -25.7, "r²SCAN-D4": -34.6, "LC-ωPBE-D3(BJ)": -35.8, "ωB97M-V in C-PCM": -45.6}, "energy_without_thermal_terms_by_ωB97M-V_kJ_per_mol": -132.3, "centre": "Al6", "centre's_charge": 1.51, "centre's_neighbours": [{"atoms": "Al6–N5", "group": "NH₂(Al), which leaves", "length_ang": 1.888, "bond_order": 0.49, "charge": -1.04, "hydrogen_bonds_accepted": 0}, {"atoms": "Al6–O7", "group": "OH", "length_ang": 1.742, "bond_order": 0.66, "charge": -0.98, "hydrogen_bonds_accepted": 0, "angle_from_the_leaving_atom": 117}, {"atoms": "Al6–O8", "group": "OH", "length_ang": 1.782, "bond_order": 0.55, "charge": -0.93, "hydrogen_bonds_accepted": 1, "angle_from_the_leaving_atom": 96}, {"atoms": "Al6–O9", "group": "OH₂", "length_ang": 1.843, "bond_order": 0.43, "charge": -0.75, "hydrogen_bonds_accepted": 0, "angle_from_the_leaving_atom": 121}, {"atoms": "Al6–O13", "group": "O(S)", "length_ang": 2.683, "bond_order": 0.15, "charge": -1.02, "hydrogen_bonds_accepted": 0, "angle_from_the_leaving_atom": 74}]}, {"point": "intermediate 1", "what": "an intermediate with the bond whole, and a new group other than water on the metal", "molecules": "Al₂H₁₃NSO₁₁ + 2 H₂O", "free_energy_at_25_C_kJ_per_mol": {"ωB97M-V": -98.2, "PBE0-D3(BJ)": -86.9, "r²SCAN-D4": -95.5, "LC-ωPBE-D3(BJ)": -94.5, "ωB97M-V in C-PCM": -119.0}, "energy_without_thermal_terms_by_ωB97M-V_kJ_per_mol": -189.4, "centre": "Al6", "centre's_charge": 1.44, "centre's_neighbours": [{"atoms": "Al6–N5", "group": "NH₂(Al), which leaves", "length_ang": 1.973, "bond_order": 0.43, "charge": -1.05, "hydrogen_bonds_accepted": 0}, {"atoms": "Al6–O7", "group": "OH₂", "length_ang": 1.944, "bond_order": 0.36, "charge": -0.72, "hydrogen_bonds_accepted": 0, "angle_from_the_leaving_atom": 94}, {"atoms": "Al6–O8", "group": "OH₂", "length_ang": 1.933, "bond_order": 0.38, "charge": -0.73, "hydrogen_bonds_accepted": 0, "angle_from_the_leaving_atom": 90}, {"atoms": "Al6–O9", "group": "OH₂", "length_ang": 1.938, "bond_order": 0.36, "charge": -0.72, "hydrogen_bonds_accepted": 0, "angle_from_the_leaving_atom": 87}, {"atoms": "Al6–O10", "group": "O(S)", "length_ang": 1.888, "bond_order": 0.46, "charge": -0.97, "hydrogen_bonds_accepted": 0, "angle_from_the_leaving_atom": 177}, {"atoms": "Al6–O16", "group": "OH₂", "length_ang": 1.946, "bond_order": 0.36, "charge": -0.72, "hydrogen_bonds_accepted": 0, "angle_from_the_leaving_atom": 92}], "imaginary_modes_counted_as_real_per_cm": ["38i"]}, {"point": "saddle 2", "what": "Between the two ends of its descents, Al6–N5 breaks and H32 moves from O16 to O4.", "unstable_mode_per_cm": "70i", "that_mode_mostly_changes": ["N5–Al6"], "free_energy_at_25_C_kJ_per_mol": {"ωB97M-V": -21.8, "PBE0-D3(BJ)": -20.7, "r²SCAN-D4": -30.7, "LC-ωPBE-D3(BJ)": -19.7, "ωB97M-V in C-PCM": -36.8}, "energy_without_thermal_terms_by_ωB97M-V_kJ_per_mol": -92.2, "centre": "Al6", "centre's_charge": 1.53, "centre's_neighbours": [{"atoms": "Al6–N5", "group": "NH₂(Al), which leaves", "length_ang": 3.506, "bond_order": 0.06, "charge": -1.1, "hydrogen_bonds_accepted": 0}, {"atoms": "Al6–O7", "group": "OH₂", "length_ang": 1.835, "bond_order": 0.45, "charge": -0.75, "hydrogen_bonds_accepted": 0, "angle_from_the_leaving_atom": 70}, {"atoms": "Al6–O8", "group": "OH₂", "length_ang": 1.901, "bond_order": 0.39, "charge": -0.73, "hydrogen_bonds_accepted": 0, "angle_from_the_leaving_atom": 85}, {"atoms": "Al6–O9", "group": "OH₂", "length_ang": 1.841, "bond_order": 0.43, "charge": -0.73, "hydrogen_bonds_accepted": 0, "angle_from_the_leaving_atom": 175}, {"atoms": "Al6–O10", "group": "O(S)", "length_ang": 1.838, "bond_order": 0.49, "charge": -0.98, "hydrogen_bonds_accepted": 0, "angle_from_the_leaving_atom": 91}, {"atoms": "Al6–O16", "group": "OH₂", "length_ang": 1.838, "bond_order": 0.45, "charge": -0.77, "hydrogen_bonds_accepted": 0, "angle_from_the_leaving_atom": 71}], "other_changing_bonds": [{"atoms": "O4–H32", "length_ang": 1.333, "bond_order": 0.3}, {"atoms": "O16–H32", "length_ang": 1.108, "bond_order": 0.52}]}, {"point": "the products' complex", "molecules": "AlH₃SO₇²⁻ + AlH₁₂NO₅²⁺ + H₂O", "free_energy_at_25_C_kJ_per_mol": {"ωB97M-V": -129.7, "PBE0-D3(BJ)": -118.7, "r²SCAN-D4": -131.0, "LC-ωPBE-D3(BJ)": -125.5, "ωB97M-V in C-PCM": -149.3}, "energy_without_thermal_terms_by_ωB97M-V_kJ_per_mol": -221.6, "centre": "Al6", "centre's_charge": 1.53, "centre's_neighbours": [{"atoms": "Al6–N5", "group": "NH₃(Al), which leaves", "length_ang": 5.559, "bond_order": 0, "charge": -0.81, "hydrogen_bonds_accepted": 0}, {"atoms": "Al6–O7", "group": "OH", "length_ang": 1.764, "bond_order": 0.57, "charge": -0.94, "hydrogen_bonds_accepted": 1}, {"atoms": "Al6–O8", "group": "OH", "length_ang": 1.74, "bond_order": 0.67, "charge": -0.98, "hydrogen_bonds_accepted": 0}, {"atoms": "Al6–O9", "group": "OH", "length_ang": 1.778, "bond_order": 0.53, "charge": -0.9, "hydrogen_bonds_accepted": 2}, {"atoms": "Al6–O14", "group": "O(S)", "length_ang": 1.796, "bond_order": 0.51, "charge": -0.98, "hydrogen_bonds_accepted": 0}], "imaginary_modes_counted_as_real_per_cm": ["40i"]}], "barrier": {"at_25_C_kJ_per_mol": {"ωB97M-V": 76.4, "PBE0-D3(BJ)": 66.2, "r²SCAN-D4": 64.8, "LC-ωPBE-D3(BJ)": 74.7, "ωB97M-V in C-PCM": 82.2}, "range_over_the_methods_kJ_per_mol": 17.4, "that_range_as_percent_of_ωB97M-V's_barrier": 23, "by_ωB97M-V_it_runs": "from intermediate 1 to saddle 2", "its_parts_by_ωB97M-V_kJ_per_mol": {"energy_in_a_vacuum": 136.1, "the_continuum": -38.9, "zero_point_energy": -19.2, "thermal_enthalpy": 0.2, "minus_T_times_entropy": -1.8}, "the_same_rise_by_the_structures'_B3LYP-D4_kJ_per_mol": 65.4}, "rates": [{"celsius": 25, "barrier_by_ωB97M-V_kJ_per_mol": 76.4, "log10_of_the_rate_per_second_with_1_mol_per_L_of_etchant_with_its_parts_together": {"ωB97M-V": -0.6, "PBE0-D3(BJ)": 1.2, "r²SCAN-D4": 1.4, "LC-ωPBE-D3(BJ)": -0.3, "ωB97M-V in C-PCM": -1.6}}, {"celsius": 80, "barrier_by_ωB97M-V_kJ_per_mol": 76.2, "log10_of_the_rate_per_second_with_1_mol_per_L_of_etchant_with_its_parts_together": {"ωB97M-V": 1.6, "PBE0-D3(BJ)": 3.1, "r²SCAN-D4": 3.3, "LC-ωPBE-D3(BJ)": 1.8, "ωB97M-V in C-PCM": 0.7}}, {"celsius": 160, "barrier_by_ωB97M-V_kJ_per_mol": 76.0, "log10_of_the_rate_per_second_with_1_mol_per_L_of_etchant_with_its_parts_together": {"ωB97M-V": 3.8, "PBE0-D3(BJ)": 5.0, "r²SCAN-D4": 5.2, "LC-ωPBE-D3(BJ)": 4.0, "ωB97M-V in C-PCM": 3.1}}], "other_minima": [{"point": "intermediate 2", "what": "an intermediate with the bond whole, and a new group other than water on the metal", "molecules": "Al₂H₁₁NSO₁₀ + 3 H₂O", "free_energy_at_25_C_kJ_per_mol": {"ωB97M-V": -84.2, "PBE0-D3(BJ)": -79.4, "r²SCAN-D4": -83.7, "LC-ωPBE-D3(BJ)": -83.0, "ωB97M-V in C-PCM": -105.4}, "energy_without_thermal_terms_by_ωB97M-V_kJ_per_mol": -166.5, "centre": "Al6", "centre's_charge": 1.43, "centre's_neighbours": [{"atoms": "Al6–N5", "group": "NH₂(Al), which leaves", "length_ang": 1.946, "bond_order": 0.44, "charge": -1.05, "hydrogen_bonds_accepted": 0}, {"atoms": "Al6–O7", "group": "OH₂", "length_ang": 1.905, "bond_order": 0.4, "charge": -0.74, "hydrogen_bonds_accepted": 0, "angle_from_the_leaving_atom": 92}, {"atoms": "Al6–O8", "group": "OH₂", "length_ang": 1.916, "bond_order": 0.37, "charge": -0.74, "hydrogen_bonds_accepted": 0, "angle_from_the_leaving_atom": 102}, {"atoms": "Al6–O9", "group": "OH₂", "length_ang": 1.941, "bond_order": 0.36, "charge": -0.72, "hydrogen_bonds_accepted": 0, "angle_from_the_leaving_atom": 89}, {"atoms": "Al6–O13", "group": "O(S)", "length_ang": 1.951, "bond_order": 0.4, "charge": -0.97, "hydrogen_bonds_accepted": 0, "angle_from_the_leaving_atom": 165}, {"atoms": "Al6–O14", "group": "O(S)", "length_ang": 1.987, "bond_order": 0.37, "charge": -0.98, "hydrogen_bonds_accepted": 0, "angle_from_the_leaving_atom": 94}], "imaginary_modes_counted_as_real_per_cm": ["8i"]}], "net_reaction": {"about": "That bond's reaction with the neutral reagent, between separate molecules in the continuum with no explicit water, each at 1 mol/L but for water, which is pure. The form of [OH][Al]([OH])(<-[OH2])[NH][Al]([OH])([OH])<-[OH2] that is used has NH₂(Al)(Al) and OH(Al) in place of the named form's NH(Al)(Al) and OH₂(Al), since none was found that is clearly lower by ωB97M-V. The form of O=S(=O)(O)[O][Al]([OH])([OH])<-[OH2] that is used has O(S) and OH₂(Al) in place of the named form's OH(Al) and OH(S), since none was found that is clearly lower by ωB97M-V. The form of [NH2][Al]([OH])([OH])<-[OH2] that is used has NH₃(Al) and OH(Al) in place of the named form's NH₂(Al) and OH₂(Al), since none was found that is clearly lower by ωB97M-V. Against eight measured equilibria, ωB97M-V's net reactions are 28 kJ/mol (109%) too favourable for the four in which HF replaces a borate's OH, and 6 (47%) off on average for the rest.", "smiles": "O=S(=O)(O)O + [OH][Al]([OH])(<-[OH2])[NH][Al]([OH])([OH])<-[OH2] >> O=S(=O)(O)[O][Al]([OH])([OH])<-[OH2] + [NH2][Al]([OH])([OH])<-[OH2]", "free_energy_at_25_C_kJ_per_mol": {"ωB97M-V": -90.0, "PBE0-D3(BJ)": -85.0, "r²SCAN-D4": -85.4, "LC-ωPBE-D3(BJ)": -89.8, "CCSD(T)": -93.6, "ωB97M-V in C-PCM": -64.2}, "energy_without_thermal_terms_by_ωB97M-V_kJ_per_mol": -88.3}, "other_saddles_or_held_points": {"about": "These are the structures' own B3LYP-D4 energies, with no thermal terms, above the reactants' complex. None is on the paths above.", "list": [{"between": ["intermediate 2", "intermediate 1"], "is_a_saddle": true, "energy_kJ_per_mol": 25.8, "changing_bonds_ang": ["Al–O 2.50"]}, {"between": ["the products' complex", "intermediate 2"], "is_a_saddle": false, "energy_kJ_per_mol": 92.9, "changing_bonds_ang": ["N–Al 3.52"]}]}, "starts_in_the_search": 9985, "series": ["M(OH)₂(H₂O)–NHM(OH)₂(H₂O), in which what changes is the element M", "Al(OH)₂(H₂O)–NHAl(OH)₂(H₂O) with each etchant"], "structures_ang": {"the separate cluster": ["O 1.614 1.136 1.628", "Al 1.517 0.508 0.015", "O 2.827 0.975 -1.020", "O 1.413 -1.341 0.063", "N -0.236 0.937 -0.591", "Al -1.730 -0.054 0.120", "O -2.126 0.526 1.719", "O -3.175 0.139 -0.840", "O -1.031 -1.698 0.063", "H 2.448 1.080 2.113", "H 1.915 -1.864 -0.584", "H -0.255 0.839 -1.614", "H 0.401 -1.661 0.070", "H -0.409 1.936 -0.425", "H -1.412 0.585 2.367", "H -3.188 -0.247 -1.725", "H -1.440 -2.419 0.561", "H 2.867 0.623 -1.920"], "the reactants' complex": ["O -0.012 2.245 2.358", "Al -1.668 1.906 1.843", "O -2.089 2.981 0.489", "O -1.384 -1.069 -1.567", "N -1.420 0.209 1.004", "Al -0.163 0.041 -0.506", "O 0.591 -1.580 0.210", "O 1.015 -0.030 -2.044", "O 1.165 1.089 0.353", "O 3.550 -0.385 -1.749", "S 3.966 -0.823 -0.375", "O 3.150 -2.021 -0.001", "O 3.646 0.282 0.581", "O 5.397 -1.140 -0.349", "O -1.000 1.566 -1.345", "O -2.782 1.915 3.182", "O -1.123 -3.547 -0.608", "H 0.235 3.141 2.622", "H -3.014 3.230 0.360", "H -2.268 -0.721 -1.765", "H -1.477 -2.026 -1.317", "H -2.338 -0.135 0.701", "H 0.106 -2.419 0.033", "H 0.722 -0.626 -2.751", "H 0.864 1.592 1.175", "H 2.121 0.794 0.474", "H 2.022 -0.163 -1.944", "H -1.123 -0.468 1.715", "H -1.471 2.229 -0.725", "H -0.470 2.067 -1.984", "H -3.729 1.846 3.000", "H 1.581 -1.772 0.126", "H -1.770 -3.946 -0.003", "H -0.830 -4.266 -1.191"], "saddle 1": ["O 0.808 -0.566 1.035", "Al -0.289 0.992 1.393", "O -1.801 -0.252 1.568", "O 1.457 1.920 1.185", "N -0.755 1.298 -0.503", "Al -1.123 -0.083 -1.737", "O -1.596 0.407 -3.340", "O -2.512 -0.772 -0.859", "O -0.064 -1.588 -1.836", "O 3.686 0.848 -2.741", "S 2.527 0.258 -2.067", "O 2.695 0.372 -0.572", "O 1.258 0.919 -2.462", "O 2.405 -1.203 -2.391", "O 0.219 0.559 3.296", "O -1.145 2.454 1.977", "O -0.219 -3.001 0.427", "H 0.414 -1.461 0.892", "H -2.191 -0.539 0.670", "H 1.391 2.877 1.045", "H 0.567 -0.330 3.472", "H -0.041 1.900 -0.919", "H -0.906 0.785 -3.902", "H -2.853 -1.643 -1.104", "H -0.142 -2.220 -1.073", "H 0.924 -1.528 -2.096", "H -1.598 1.880 -0.465", "H 2.035 1.550 0.460", "H -0.426 0.751 3.996", "H -1.109 -3.230 0.743", "H -0.948 2.785 2.861", "H 1.544 -0.431 0.378", "H 0.325 -3.793 0.564", "H -2.536 0.085 2.104"], "intermediate 1": ["O 2.658 -1.084 -1.808", "Al 1.271 -2.154 -1.553", "O -0.190 -1.746 -2.481", "O 1.596 -3.859 -1.711", "N 0.764 -1.517 0.163", "Al 0.369 0.403 0.389", "O -0.127 0.659 -1.473", "O -1.453 -0.023 0.873", "O 2.228 0.746 -0.039", "O 0.077 2.258 0.576", "S -1.194 3.082 0.354", "O -1.638 2.845 -1.035", "O -2.205 2.552 1.312", "O -0.876 4.479 0.616", "O -0.880 1.804 3.653", "O 0.806 0.329 2.284", "O -2.488 -1.597 -0.964", "H 3.143 -1.034 -2.642", "H -0.270 -1.989 -3.413", "H -2.011 0.763 1.084", "H 2.453 -4.192 -1.412", "H -0.036 -2.057 0.504", "H -0.797 1.374 -1.595", "H -1.941 -0.602 0.209", "H 2.550 0.146 -0.795", "H 2.466 1.660 -0.262", "H 1.514 -1.742 0.825", "H -1.709 -1.762 -1.553", "H -1.455 2.123 2.919", "H -1.466 1.302 4.240", "H 0.195 0.870 2.879", "H 1.716 0.565 2.523", "H -2.744 -2.468 -0.625", "H -0.326 -0.134 -2.044"], "saddle 2": ["O -2.440 -4.128 -0.542", "Al -1.572 -2.634 -0.225", "O -0.114 -2.720 -1.279", "O -1.034 -2.560 1.497", "N -2.271 -0.983 -0.475", "Al 0.775 0.486 0.447", "O 0.398 0.895 -1.301", "O 1.548 -1.133 -0.182", "O 2.437 1.126 0.913", "O -0.086 1.999 1.034", "S -0.729 3.285 0.492", "O -1.961 3.510 1.237", "O 0.248 4.371 0.696", "O -0.984 3.064 -0.951", "O 2.753 3.603 1.336", "O 0.087 -0.430 1.884", "O 0.042 -0.834 -3.174", "H -3.275 -4.275 -0.078", "H 0.237 -3.592 -1.511", "H 0.932 -1.818 -0.652", "H -0.622 -3.332 1.909", "H -2.901 -0.553 0.199", "H -0.189 1.698 -1.405", "H 2.071 -1.635 0.464", "H 2.606 2.128 1.114", "H 3.255 0.719 0.586", "H -2.469 -0.598 -1.396", "H -0.091 -1.627 -2.589", "H 1.847 3.957 1.134", "H 2.911 3.806 2.271", "H -0.468 0.093 2.483", "H -0.389 -1.423 1.758", "H -0.804 -0.699 -3.628", "H 0.249 0.236 -2.065"], "the products' complex": ["O 0.658 -0.187 -2.808", "Al 0.044 -0.589 -1.156", "O -1.341 -1.682 -2.020", "O -1.162 0.970 -1.141", "N 1.193 -2.230 -0.943", "Al -0.350 1.967 2.359", "O 0.704 2.586 1.087", "O -0.825 3.068 3.620", "O -1.691 1.277 1.417", "O 2.381 -0.322 2.127", "S 1.350 -0.595 3.148", "O 0.461 -1.690 2.704", "O 1.924 -0.851 4.461", "O 0.478 0.666 3.279", "O -0.869 -1.063 0.502", "O 1.385 0.438 -0.227", "O -1.299 -0.689 -4.478", "H 1.340 0.495 -2.859", "H -2.191 -1.787 -1.564", "H -1.443 1.299 -0.238", "H -0.863 1.733 -1.659", "H 2.191 -2.000 -0.981", "H 1.512 3.044 1.356", "H 1.025 -2.889 -1.708", "H 1.055 -2.758 -0.076", "H -1.527 -1.437 -2.972", "H -1.036 -1.306 -5.177", "H -0.448 -0.395 -4.039", "H -0.334 -1.416 1.268", "H -1.354 -0.291 0.910", "H 1.828 0.032 0.567", "H 1.114 1.343 0.134", "H -1.312 3.865 3.371", "H -2.597 1.393 1.736"], "intermediate 2": ["O 2.636 -0.714 -2.528", "Al 0.964 -0.240 -2.253", "O -0.107 -1.661 -2.319", "O 0.287 1.062 -3.219", "N 0.953 0.464 -0.480", "Al -0.242 -0.225 0.892", "O -1.543 1.125 0.553", "O -1.330 -1.434 -0.120", "O 0.981 -1.709 1.156", "O 0.598 -0.665 4.356", "S -0.213 0.150 3.471", "O -1.004 1.147 4.192", "O -1.109 -0.709 2.572", "O 0.613 0.798 2.365", "O -1.656 2.279 -1.806", "O 3.064 -2.224 -0.324", "O -2.580 2.615 2.481", "H 2.867 -1.147 -3.361", "H 0.321 -2.524 -2.415", "H -1.963 1.710 1.247", "H 0.030 0.882 -4.134", "H 0.800 1.476 -0.545", "H -1.586 1.593 -0.337", "H -2.237 -1.127 -0.282", "H 1.772 -1.926 0.560", "H 0.620 -2.546 1.485", "H -0.914 -1.640 -1.043", "H 1.908 0.382 -0.115", "H -1.445 3.225 -1.765", "H -0.947 1.875 -2.380", "H 2.994 -1.727 -1.185", "H 3.100 -3.161 -0.567", "H -3.520 2.428 2.626", "H -2.110 2.169 3.223"]}, "run_times": ["search by a learned potential (OrbMol-v2) plus a model of solvation (34 atoms): 864 s on 32 vCPUs (AMD EPYC).", "convergence of saddles, with the descents to their ends, by B3LYP-D4 in C-PCM water, in PySCF, 6 runs (34 atoms): 726 to 2,010 s each on 16 vCPUs (AMD EPYC, Intel Xeon).", "relaxation of the lowest candidates by B3LYP-D4 in C-PCM water, in PySCF, 7 runs (34 atoms): 545 to 997 s each on 16 vCPUs (AMD EPYC, Intel Xeon).", "search by a learned potential (OrbMol-v2) plus a model of solvation, 15 runs (11 to 34 atoms): 48 to 1,473 s each on 16 vCPUs (AMD EPYC, Intel Xeon).", "vibrations by B3LYP-D4 in C-PCM water, in PySCF, 7 runs (34 atoms): 1,343 to 2,495 s each on 32 vCPUs (AMD EPYC, Intel Xeon).", "def2-TZVPD single points in PySCF, in four functionals in SMD water, and in ωB97M-V also in C-PCM and a vacuum, 11 runs (34 atoms): 1,047 to 1,714 s each on 8 vCPUs (AMD EPYC, Intel Xeon).", "relaxation of the lowest candidates by B3LYP-D4 in C-PCM water, in PySCF, 3 runs (14 to 18 atoms): 164 to 241 s each on 8 vCPUs (AMD EPYC, Intel Xeon).", "vibrations by B3LYP-D4 in C-PCM water, in PySCF, 5 runs (14 to 18 atoms): 167 to 231 s each on 16 vCPUs (AMD EPYC, Intel Xeon).", "relaxation of the lowest candidates by B3LYP-D4 in C-PCM water, in PySCF, 4 runs (7 to 16 atoms): 51 to 240 s each on 4 vCPUs (AMD EPYC).", "def2-TZVPD single points in PySCF, in four functionals in SMD water, and in ωB97M-V also in C-PCM and a vacuum, 7 runs (7 to 18 atoms): 83 to 391 s each on 4 vCPUs (AMD EPYC, Intel Xeon).", "search by a learned potential (OrbMol-v2) plus a model of solvation (7 atoms): 141 s on 4 vCPUs (AMD EPYC).", "vibrations by B3LYP-D4 in C-PCM water, in PySCF, 2 runs (7 to 11 atoms): 86 to 144 s each on 4 vCPUs (AMD EPYC, Intel Xeon)."]}